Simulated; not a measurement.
{"formula": "Hg2Ni2SF6", "space_group": "Fd-3m", "property": "altermagnetism and spin splitting", "method": {"name": "r²SCAN+U (U = 2.4 eV on Ni)", "program": "dft", "known_error": "Its classing of a given order agreed with a second analysis for all 137 antiferromagnets in our tests, and r²SCAN overstated the largest splitting by 40% in the one metal that we set against photoemission (Yang et al., arXiv:2405.12575)."}, "notes": ["These values belong to the calculated collinear order, which may well not be the real one, and another order would have others.", "The remaining notes are on the crystal's structure and ground state.", "In our tests on five chlorides and bromides, the gap in r²SCAN with a U was up to 1.5 eV too narrow. We have tested no fluoride, whose gap may be several eV too narrow.", "r²SCAN+U can choose the wrong magnetic order, or give one to a crystal that really has none."], "values": {"is_altermagnet": true, "largest_spin_moment_within_a_sphere_μB": 1.76, "wave_type": "d", "mean_splitting_in_the_top_1_eV_of_filled_states_eV": 0.04, "mean_splitting_in_the_bottom_1_eV_of_empty_states_eV": 0.001, "largest_splitting_in_those_filled_states_eV": 0.263, "is_clearly_below_other_sorts_of_order": false, "best_other_order_less_best_altermagnet_meV_per_magnetic_atom": 0.3}, "structure": {"origin_choice": 2, "cell": {"a": 10.731}, "sites": [["Hg", "16c", 0, 0, 0], ["Ni", "16d", 0.5, 0.5, 0.5], ["S", "8a", 0.125, 0.125, 0.125], ["F", "48f", 0.4309, 0.125, 0.125]], "relaxed_in": "r²SCAN+U (U = 2.4 eV on Ni)", "starting_structure": "a calculated one from the Materials Project"}, "ground_state": {"method": "r²SCAN+U", "program": "dft", "energy_above_hull_meV_per_atom": 0, "magnetic_order": "antiferromagnetic"}, "notes_on_the_results": {"notes": ["In the calculated order, spins are opposed in 2/3 of the Ni–Ni pairs at 3.79 Å. The real crystal's pattern can be another.", "It is an altermagnet, of d-wave type. No translation or inversion takes one spin's atoms to the other's, but a fourfold screw rotation does. So the two spins' bands are split, with a sign that changes across two surfaces through Γ. Of the orders that were searched, the best that isn't an altermagnet lies within 0.5 meV per Ni of it, which is too close to rank. That compares the best order of each sort on the structure and k-points of the search's rougher runs, and so leaves out what each gains by relaxing. The two oppose about the same shares of the near pairs of spins, so a list of orders by those shares may show them as one. An order that alternates from cell to cell is no altermagnet. For each of the 3 distinct ways to double the cell, the one that is most like this order was also run, with no atom moved from this order's own relaxed structure. The lowest of those, which alternates across the (100) planes, lies within 0.5 meV per Ni of it, which is too close to rank. The energy that is given for the best other order counts the lowest of the doubled cells too.", "The splittings leave out spin–orbit coupling, and are between each band and the same band of the other spin at its k-point. A mean splitting is over a mesh of 251 k-points that is skewed to keep off the planes where symmetry allows no splitting. The largest splitting found in the top 1 eV of the filled states is 0.26 eV, between −0.79 and −0.53 eV from the valence top, at a point near k = (0.62, 0.61, 0.09). Bands are paired in order of energy, which understates a splitting where they cross. Here k is in the reciprocal axes of the conventional cell."]}, "run_times": {"this_property": ["r²SCAN+U single point with band energies (22 atoms, 5×5×5 k-mesh, bands at 125 k-points, spin-polarised): 67 s on 16 vCPUs (AMD EPYC).", "r²SCAN+U single point (22 atoms, 4×4×4 k-mesh, spin-polarised): 30 s on 4 vCPUs (AMD EPYC).", "r²SCAN+U single point, 3 runs (44 atoms, 32 k-points, spin-polarised): 25 to 59 s each on 16 vCPUs (AMD EPYC), summing to 1.9 min.", "Together these used 51 vCPU-minutes."]}}